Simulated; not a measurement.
{"formula": "La2Cu3AgGe4", "space_group": "P-4m2", "property": "electric field gradients and quadrupole couplings", "method": {"name": "r²SCAN", "program": "dft", "known_error": "In our tests on 74 crystals, 83 quadrupole couplings of various elements lay typically 10% from the measured ones, and within 25% four times in five, though small ones can be far off."}, "notes": ["The gradients are for atoms at rest. Vzz is the tensor's principal value of largest size. A coupling is the size of eQVzz/h, for the isotope's tabulated quadrupole moment Q (Stone, IAEA, INDC(NDS)-0833, 2021). A site's number counts its element's sites in the structure's order."], "caution": "Some of these results are doubtful; see the notes after them.", "values": {"sites": {"La": {"Vzz_1e21_V_per_m2": 3.83, "asymmetry": 0.04, "isotope": "139La", "quadrupole_coupling_size_MHz": 19.1, "highest_NQR_line_MHz": 4.09}, "Cu1": {"Vzz_1e21_V_per_m2": -0.49, "asymmetry": 0.0, "Vzz_axis": "along c", "isotope": "63Cu", "quadrupole_coupling_size_MHz": 2.58, "highest_NQR_line_MHz": 1.29}, "Cu2": {"Vzz_1e21_V_per_m2": -0.09, "asymmetry": 0.17, "Vzz_axis": "along c (towards a neighbouring Ge)", "isotope": "63Cu", "quadrupole_coupling_size_MHz": 0.477, "highest_NQR_line_MHz": 0.239}, "Ag": {"Vzz_1e21_V_per_m2": -1.73, "asymmetry": 0.0}, "Ge1": {"Vzz_1e21_V_per_m2": -12.0, "asymmetry": 0.0, "isotope": "73Ge", "quadrupole_coupling_size_MHz": 57.0, "highest_NQR_line_MHz": 9.49}, "Ge2": {"Vzz_1e21_V_per_m2": -12.3, "asymmetry": 0.0, "isotope": "73Ge", "quadrupole_coupling_size_MHz": 58.1, "highest_NQR_line_MHz": 9.68}, "Ge3": {"Vzz_1e21_V_per_m2": 1.72, "asymmetry": 0.07, "isotope": "73Ge", "quadrupole_coupling_size_MHz": 8.14, "highest_NQR_line_MHz": 1.36}}}, "structure": {"cell": {"a": 4.319, "c": 10.096}, "sites": [["La", "2g", 0, 0.5, 0.2559], ["Cu", "1a", 0, 0, 0], ["Cu", "2g", 0, 0.5, 0.6205], ["Ag", "1b", 0.5, 0.5, 0], ["Ge", "1c", 0.5, 0.5, 0.5], ["Ge", "1d", 0, 0, 0.5], ["Ge", "2g", 0, 0.5, 0.8603]], "relaxed_in": "r²SCAN", "starting_structure": "a calculated one from the Alexandria database"}, "ground_state": {"method": "r²SCAN", "program": "dft", "energy_above_hull_meV_per_atom": 48, "magnetic_order": "none"}, "notes_on_the_results": {"notes": ["At Cu1, a coarser mesh of k-points changes the gradient by 15%.", "At Cu2, a coarser mesh of k-points changes the gradient by 11%.", "By Löwdin's projections, Cu1's d orbitals hold 9.71 electrons, and dxy + dx²−y² − (dxz + dyz)/2 − dz² is +0.02, with z along the axis of Vzz; Cu2's d orbitals hold 9.66 electrons, and dxy + dx²−y² − (dxz + dyz)/2 − dz² is +0.01, with z along the axis of Vzz. These counts move charge from anions to cations, so they compare only between sites with like neighbours, and to about 0.03 electron. A positive imbalance makes Vzz more positive, but uneven p orbitals, which aren't counted, often outweigh it.", "At La, Ag, Ge1, Ge2 and Ge3, a coarser mesh of k-points may change the gradient by up to a quarter, or by 0.04 × 10²¹ V/m² where it is small."]}, "run_times": {"this_property": ["r²SCAN single point with electric field gradients (10 atoms, 2,048 k-points): 36 s on 16 vCPUs (AMD EPYC).", "r²SCAN single point with electric field gradients (10 atoms, 968 k-points): 61 s on 4 vCPUs (AMD EPYC).", "r²SCAN single point (10 atoms, 486 k-points): 55 s on 4 vCPUs (AMD EPYC).", "Together these used 17 vCPU-minutes."]}}